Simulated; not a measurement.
{"formula": "As2O2Cl6", "space_group": "P2_1/c", "property": "refractive index and optical absorption", "method": {"name": "r²SCAN+rVV10 by independent particles, moved to HSE06's gap, without excitons, local fields, phonons or spin–orbit coupling", "program": "dft", "known_error": "In our tests on three crystals of molecules or rare-gas atoms the refractive index was 6 to 9% too high, partly because their relaxed cells are denser than the measured ones."}, "notes": ["The onsets rest on HSE06's gap, which is too narrow in such crystals, and leave out excitons, which lower a real edge and so take back much of that error, or reverse it. In our two tests, that gap lay 0.3 and 0.4 eV above the measured edge of absorption.", "The remaining notes are on the crystal's structure and ground state.", "In a crystal of molecules, the gap in r²SCAN+rVV10 was typically 35 to 45% narrower than by G₀W₀ in our tests."], "caution": "The crystal's structure or ground state is in some doubt; see the notes after the results.", "values": {"refractive_index_at_long_wavelengths": 1.83, "electronic_permittivity": 3.36, "refractive_index_at_589_nm": 1.87, "refractive_index_at_589_nm_by_polarisation": {"at 16° from a": 1.84, "along b": 1.86, "at 38° from c": 1.91}, "birefringence_at_long_wavelengths": 0.058, "birefringence_at_589_nm": 0.068, "abbe_number": 28, "onset_of_direct_absorption_at_1_per_μm_eV": 4.23, "onset_above_band_gap_eV": 0.15, "onset_of_direct_absorption_at_10_per_μm_eV": 4.42, "direct_absorption_at_589_nm_per_μm": 0, "efficiency_of_an_ideal_solar_cell_0.5_μm_thick_by_direct_absorption_percent": 0.0}, "structure": {"cell": {"a": 8.041, "b": 6.065, "c": 10.181, "beta": 112.21}, "sites": [["As", "4e", 0.1602, 0.0597, 0.4884], ["O", "4e", 0.0211, 0.6925, 0.9938], ["Cl", "4e", 0.1552, 0.5407, 0.7866], ["Cl", "4e", 0.2963, 0.1242, 0.9901], ["Cl", "4e", 0.3819, 0.5724, 0.1625]], "relaxed_in": "r²SCAN+rVV10", "starting_structure": "a calculated one from the Materials Project"}, "ground_state": {"method": "r²SCAN+rVV10", "program": "dft", "energy_above_hull_meV_per_atom": 0, "magnetic_order": "none"}, "notes_on_the_results": {"notes": ["Every transition is moved up by 1.02 eV, which makes the least direct gap 4.13 eV, as in HSE06. The band gap in HSE06 is 4.08 eV, and without phonons nothing is absorbed between the two.", "The transition across r²SCAN+rVV10's least direct gap, at Γ, is weak: its Kane energy 2|p|²/m is 0.33 eV, as a mean over polarisations. That is summed over the 3 transitions within about 0.03 eV of the lowest. The first transition at that point whose mean Kane energy is 1 eV or more lies 0.49 eV higher.", "Some polarisation reaches 1 per μm at 4.15 eV, and at 4.31 eV all of them do, a spread of 0.16 eV. The first polarisation lies along b and the last at 23° from c, 90° apart.", "Up to 11 eV, the mean ε₂, smoothed by 0.1 eV, has 5 peaks, of which the lowest in energy and the most prominent are 1.9 at 5.8 eV, 7.7 at 8.9 eV, 5.8 at 9.4 eV and 4.6 at 10.4 eV.", "The remaining notes are on the crystal's structure and ground state.", "Learned potentials relaxed some other structures of this formula and put them higher, and DFT didn't calculate them, so one may still be lower."]}, "run_times": {"this_property": ["HSE06 single point with band energies (20 atoms, 12 k-points, bands at 8 k-points): 23 s on 16 vCPUs (AMD EPYC).", "r²SCAN+rVV10 single point with independent-particle optics (20 atoms, 36 k-points, 18-point k-mesh for the optics, 170 bands, k·p interpolation between the k-points): 76 s on 4 vCPUs (AMD EPYC).", "r²SCAN+rVV10 single point with independent-particle optics (20 atoms, 36 k-points, 1 k-point for the optics, 39 empty bands): 17 s on 16 vCPUs (AMD EPYC).", "Together these used 16 vCPU-minutes."]}}